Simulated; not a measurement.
{"formula": "YScPdCu", "space_group": "Amm2", "property": "optical response and colour of a metal", "method": {"name": "r²SCAN", "program": "dft", "known_error": "In our tests on 21 metals, its reflectance near 633 nm missed the measured one by 4 percentage points in the median, but by 19 to 28 in copper, TiN and AuAl₂, and in an earlier test by 38 in VN."}, "notes": ["The spectrum is that of independent particles, without local fields or spin–orbit coupling. The free electrons' damping isn't calculated, but taken as 0.1 eV. The transitions between bands are smeared by 0.1 eV, and their lifetimes, which would smooth peaks and dips, are left out.", "A reflectance is a flat surface's at normal incidence, and the colour is that of its mirror reflection in daylight. They and ε are means over polarisations. The film is free-standing and has that mean ε, and the sunlight is AM1.5G. The sphere is far smaller than the wavelength, and a value for a range is a mean over photon energy.", "r²SCAN puts the filled d bands of Cu too high, so any transitions from them begin too low, in a true metal by some tenths of an eV.", "The lowest plasmon is taken as the first energy at which ε₁ rises through zero with an ε₂ under 2, or under 5 if that zero is sharp. The strongest peak of energy loss can lie far higher. Over 8 eV ε₁ often grazes zero, so the plasmon can be many eV wide, and another zero could have counted. Its energy hasn't been tested against measurement."], "structure": {"cell": {"a": 4.409, "b": 3.582, "c": 10.186}, "sites": [["Y", "2a", 0, 0, 0], ["Sc", "2b", 0.5, 0, 0.2787], ["Pd", "2a", 0, 0, 0.7232], ["Cu", "2b", 0.5, 0, 0.5669]], "relaxed_in": "r²SCAN", "starting_structure": "a calculated one from the Alexandria database"}, "values": {"unscreened_plasma_energy_of_free_electrons_eV": 3.86, "least_unscreened_plasma_energy_over_polarisations_eV": 3.11, "polarisation_of_plasmon_and_onset": "along a", "lowest_plasmon_eV": 11.81, "interband_onset_eV": null, "reflectance_percent": {"450 nm": 42, "550 nm": 52, "633 nm": 59, "650 nm": 59}, "permittivity_at_633_nm": {"ε1": -6.6, "ε2": 13}, "interband_ε2": {"0.5 eV": 72, "0.75 eV": 63, "1 eV": 35, "1.25 eV": 29, "1.5 eV": 18, "2 eV": 13, "3 eV": 8.2, "5 eV": 6.9}, "plasmonic_quality_−ε1/ε2_at_633_nm": 0.5, "colour_CIELAB": {"L*": 78, "a*": 1, "b*": 11, "C*": 11}, "sunlight_absorbed_by_an_opaque_piece_percent": 39, "daylight_through_a_10_nm_film_percent": 38, "width_of_hyperbolic_range_eV": 0.0, "absorption_of_a_small_sphere_in_water_um2_per_um3": {"400 to 700 nm": 26, "700 to 1350 nm": 6.0}, "mean_interband_ε2_from_800_to_2500_nm": 42}, "ground_state": {"method": "r²SCAN", "program": "dft", "energy_above_hull_meV_per_atom": 46, "magnetic_order": "none"}, "notes_on_the_results": {"notes": ["The free electrons' plasma energy is 3.86 eV (4.2 along a, 4.2 along b and 3.1 along c). The plasmon is given for light polarised along a, where the crystal conducts best. That polarisation's ε₁ first rises through zero at 2.33 eV, but with an ε₂ of 7.0 that is too damped to count as a plasmon. The lowest zero that is sharp, or has little loss, is the plasmon at 11.81 eV.", "Up to 8 eV, the mean ε₂ of the transitions between bands has a local peak of 9.9 at 4.1 eV. For light polarised along a, the ε₂ of the transitions between bands is already over 1 at 0.3 eV, the lowest energy that is looked at, so no onset is given. A clear window, in which it stays under 1 just above the plasmon, is looked for only where the plasmon lies under 5 eV.", "At 633 nm, depending on the polarisation, it reflects 53% along a, 60% along b and 63% along c, a contrast of 10 points.", "The absorption of a small sphere of it in water has no strong, clear peak between 0.5 and 5 eV, but rises to 71 μm² per μm³ by 5 eV. The sphere's plasmon needs ε₁ near −3.5 and a small ε₂.", "From 2.34 eV to 3.27 eV, ε₁ is negative for one polarisation and positive for another, and that is the widest of several such stretches. But to count as hyperbolic it has to be larger in size than ε₂ in both, and no such range is 0.05 eV wide. Within that stretch it comes nearest at 2.68 eV, where ε is 3.1 + 8.2i along a, −2.8 + 6.8i along b and −3.5 + 7.8i along c."]}, "run_times": {"this_property": ["r²SCAN single point with independent-particle optics (4 atoms, 756 k-points, 378-point k-mesh for the optics, 70 bands, k·p interpolation between the k-points): 61 s on 4 vCPUs (AMD EPYC)."]}}